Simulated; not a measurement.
{"formula": "BaCd", "space_group": "Pm-3m", "property": "plasma frequency and Fermi velocity", "method": {"name": "r²SCAN", "program": "The DFT code and BoltzTraP2 26.3.1", "known_error": "In our tests on 28 metals, its plasma frequencies missed the measured ones by 13% in the median and were mostly too high, most of all in the magnets Fe and FeSn, at 1.7 and 2.6 times the measured."}, "notes": ["BoltzTraP2 interpolated the bands from 110 irreducible k-points. The sums over the Fermi surface are at 300 K, without spin–orbit coupling. The plasma frequency is Drude's, unscreened. All electrons are taken to have one mean free path λ, which isn't calculated. Correlations that make electrons heavier are left out."], "structure": {"cell": {"a": 4.238}, "sites": [["Ba", "1a", 0, 0, 0], ["Cd", "1b", 0.5, 0.5, 0.5]], "relaxed_in": "r²SCAN", "starting_structure": "a calculated one from the Materials Project"}, "values": {"plasma_frequency_eV": 4.61, "rms_fermi_velocity_1e5_m_per_s": 6.64, "resistivity_times_mean_free_path_1e-16_ohm_m2": 15.8}, "ground_state": {"method": "r²SCAN", "program": "dft", "energy_above_hull_meV_per_atom": 0, "magnetic_order": "none"}, "run_times": {"this_property": ["r²SCAN single point with band energies, 3 runs (2 atoms, 9×9×9 k-mesh): from 6 s (bands at 56 k-points) to 7 s (bands at 320 k-points) on 4 vCPUs (AMD EPYC), summing to 19 s.", "BoltzTraP2, band interpolation and Boltzmann transport, 2 runs (2 atoms, 3 bands): 6 s (56 irreducible k-points) and 7 s (110 irreducible k-points) on 4 vCPUs (AMD EPYC).", "Together these used 2.1 vCPU-minutes."]}}